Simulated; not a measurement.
{"formula": "La2MnFeO6", "space_group": "C2/m", "property": "electric field gradients and quadrupole couplings", "method": {"name": "r²SCAN+U (U = 1.7 eV on Mn and 2.5 eV on Fe)", "program": "dft", "known_error": "In our tests on 74 crystals, none a known magnet or with a U, 83 quadrupole couplings lay typically 10% from the measured ones, but small ones can be far off, and in four salts with nearly degenerate d orbitals Fe's Mössbauer splittings were mostly 1.6 to 3 times too large."}, "notes": ["The gradients are for atoms at rest. Vzz is the tensor's principal value of largest size. A coupling is the size of eQVzz/h, for the isotope's tabulated quadrupole moment Q (Stone, IAEA, INDC(NDS)-0833, 2021). A site's number counts its element's sites in the structure's order.", "The gradients are those of the magnetic state, whose order, uneven filling of the orbitals or slight distortion can give a site a gradient or an asymmetry that the structure's symmetry forbids. Where it makes a site's atoms differ, the largest is given. An NQR line leaves out the hyperfine field of that order, which would split it.", "The remaining notes are on the crystal's structure and ground state.", "In our tests on oxides, the gap in r²SCAN with a U missed measured ones by 0.5 eV on average, and was about as often too wide as too narrow.", "r²SCAN+U can choose the wrong magnetic order, or give one to a crystal that really has none.", "With a U, an order of the d orbitals can distort a crystal far more than it really does."], "caution": "The crystal's structure or ground state is in some doubt; see the notes after the results.", "values": {"sites": {"La": {"Vzz_1e21_V_per_m2": -11.0, "asymmetry": 0.77, "isotope": "139La", "quadrupole_coupling_size_MHz": 54.9, "highest_NQR_line_MHz": 11.0}, "Mn": {"Vzz_1e21_V_per_m2": -3.26, "asymmetry": 0.37, "Vzz_axis": "at 90° to its shortest bond (to O)", "isotope": "55Mn", "quadrupole_coupling_size_MHz": 26.0, "highest_NQR_line_MHz": 7.6}, "Fe": {"Vzz_1e21_V_per_m2": -5.12, "asymmetry": 0.34}, "O1": {"Vzz_1e21_V_per_m2": 2.94, "asymmetry": 0.71, "isotope": "17O", "quadrupole_coupling_size_MHz": 1.82, "highest_NQR_line_MHz": 0.506}, "O2": {"Vzz_1e21_V_per_m2": 5.1, "asymmetry": 0.14, "isotope": "17O", "quadrupole_coupling_size_MHz": 3.15, "highest_NQR_line_MHz": 0.942}}}, "structure": {"cell": {"a": 9.722, "b": 5.462, "c": 5.528, "beta": 123.5}, "sites": [["La", "4i", 0.2524, 0, 0.7612], ["Mn", "2a", 0, 0, 0], ["Fe", "2d", 0, 0.5, 0.5], ["O", "4i", 0.2619, 0, 0.346], ["O", "8j", 0.0465, 0.2461, 0.8026]], "relaxed_in": "r²SCAN+U (U = 1.7 eV on Mn and 2.5 eV on Fe)", "starting_structure": "a calculated one from the Open Quantum Materials Database"}, "ground_state": {"method": "r²SCAN+U", "program": "dft", "energy_above_hull_meV_per_atom": 21, "magnetic_order": "antiferromagnetic"}, "notes_on_the_results": {"notes": ["By Löwdin's projections, Mn's d orbitals hold 5.05 electrons, and dxy + dx²−y² − (dxz + dyz)/2 − dz² is −0.39, with z along the axis of Vzz. These counts move charge from anions to cations, so they compare only between sites with like neighbours, and to about 0.03 electron. A positive imbalance makes Vzz more positive, but uneven p orbitals, which aren't counted, often outweigh it.", "The remaining notes are on the crystal's structure and ground state.", "The crystal's relaxation began in space group R-3 with 10 atoms in the primitive cell, and didn't keep that symmetry.", "The electrons with a U may settle in several states, and this is the lowest that a search found in this cell."]}, "run_times": {"this_property": ["r²SCAN+U single point with electric field gradients (20 atoms, 150 k-points, spin-polarised): 32 s on 16 vCPUs (AMD EPYC).", "r²SCAN+U single point (20 atoms, 150 k-points, spin-polarised): 40 s on 16 vCPUs (AMD EPYC).", "Together these used 19 vCPU-minutes."]}}